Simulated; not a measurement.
{"formula": "Cu7Ag", "space_group": "Cmmm", "property": "Bader charges", "method": {"name": "r²SCAN, with Bader's analysis of the density", "program": "our DFT code", "known_error": "In our tests on over 100 crystals, our DFT code's and VASP's mean charges of an element differed by 0.01 e in the median, and by about 0.3 e at most, in perchlorates, where our DFT code's match a calculation with all the electrons."}, "notes": ["A Bader charge is not an oxidation state: in a salt it's usually smaller, and in an alloy it also counts how the atoms share the space.", "Our own script averages the atoms' charges, and gives any maximum of the density on a bond between two like atoms of a non-metal or metalloid to those atoms.", "Electrons between the atoms, as in an electride, count as an atom's unless the density has a maximum there."], "structure": {"cell": {"a": 7.143, "b": 10.441, "c": 2.622}, "sites": [["Cu", "2a", 0, 0, 0], ["Cu", "4i", 0, 0.2505, 0], ["Cu", "8q", 0.2366, 0.1296, 0.5], ["Ag", "2b", 0.5, 0, 0]], "relaxed_in": "r²SCAN", "starting_structure": "a calculated one from the Open Quantum Materials Database"}, "values": {"mean_charges_e": {"Cu": 0.02, "Ag": -0.13}, "mean_basin_volumes_Å3": {"Cu": 11.8, "Ag": 15.2}}, "ground_state": {"method": "r²SCAN", "program": "our DFT code", "energy_above_hull_meV_per_atom": 60, "magnetic_order": "none"}, "notes_on_the_results": {"notes": ["The remaining notes are on the crystal's structure and ground state.", "Another structure of this formula, one from OQMD in space group Pmmm, lies 9 meV per atom below the crystal."]}, "run_times": {"this_property": ["Our DFT code, r²SCAN single point with Bader charges (8 atoms, 960 k-points): 44 s on 4 vCPUs (AMD EPYC)."]}}